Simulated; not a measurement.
{"formula": "Sb16S3", "space_group": "R-3m", "property": "relaxed structure and formation energy", "method": {"name": "r²SCAN+rVV10", "program": "dft", "known_error": "On layered crystals in our tests, it missed measured formation enthalpies by 0.08 eV per atom and volumes by 1.9% on average. Its competing phases and elements may have used one too. Put on one zero, their energies agreed within 0.13 meV per atom in nine of ten, but about one magnetic run in fifty ended in another state."}, "notes": ["A learned potential took the relaxation's first steps, and DFT finished it. No distortion of lower symmetry was looked for, except any that an order of spins or orbitals brings, so the crystal may be unstable against one.", "The values with spin–orbit coupling rest on a further run, with no atom moved. All the others leave it out.", "The hull is built from a list of measured and predicted phases of these elements, in the same method. Most of those were relaxed by a learned potential and then loosely by DFT, which in a few left the potential's cell as it was.", "The states at the Fermi level are averaged over about 0.1 eV.", "A label such as Sb1 counts that element's sites, in the structure's order.", "The formation energy is relative to rhombohedral Sb and orthorhombic S₈.", "Our list of phases has no other structure of this formula, so none was compared."], "values": {"formation_energy_eV_per_atom": -0.043, "energy_above_hull_meV_per_atom": 41, "cohesive_energy_eV_per_atom": 2.88, "band_gap_eV": 0.0, "states_at_fermi_level_per_eV_per_atom": 0.11, "unenhanced_sommerfeld_coefficient_mJ_per_K2_per_mol_of_atoms": 0.26, "density_g_per_cm3": 6.18, "volume_Å3_per_atom": 28.91, "magnetic_order": "none", "formation_energy_with_spin_orbit_eV_per_atom": -0.04, "band_gap_with_spin_orbit_eV": 0.0, "states_at_fermi_level_with_spin_orbit_per_eV_per_atom": 0.11, "dimensions_of_bonding": 2, "is_polar": false, "nearest_neighbours_Å": {"Sb–S": 2.76, "Sb–Sb": 2.89}, "neighbours": {"Sb1": "3 Sb at 2.89 Å and 3 S at 3.34 Å", "Sb2, Sb3, Sb4, Sb5, Sb7 and Sb8": "6 Sb (3 at 2.89 and 3 at 3.39 to 3.44 Å) [octahedron, uneven bonds, angles 76 to 94°]", "Sb6": "6 S (3 at 2.76 and 3 at 2.92 Å) [SbS₆ octahedron, angles 83 to 100°]", "S1": "6 Sb at 2.92 Å [SSb₆ octahedron, angles 87 to 93°]", "S2": "6 Sb (3 at 2.76 and 3 at 3.34 Å) [SSb₆ octahedron, uneven bonds, angles 79 to 100°]"}, "lowest_mixture_of_other_formulas": [{"formula": "Sb", "share_of_atoms": 0.737}, {"formula": "Sb2S3", "space_group": "Pnma", "share_of_atoms": 0.263, "formation_energy_eV_per_atom": -0.319, "structure_is_from": "the Materials Project"}], "energy_above_that_mixture_meV_per_atom": 41}, "structure": {"cell": {"a": 4.232, "c": 106.214}, "sites": [["Sb", "6c", 0, 0, 0.0484], ["Sb", "6c", 0, 0, 0.1004], ["Sb", "6c", 0, 0, 0.1594], ["Sb", "6c", 0, 0, 0.2107], ["Sb", "6c", 0, 0, 0.2703], ["Sb", "6c", 0, 0, 0.3183], ["Sb", "6c", 0, 0, 0.4191], ["Sb", "6c", 0, 0, 0.4706], ["S", "3a", 0, 0, 0], ["S", "6c", 0, 0, 0.3603]], "relaxed_in": "r²SCAN+rVV10", "before_relaxation": {"source": "a guess, made by putting other elements into another crystal's structure, and relaxing or resizing it with learned potentials", "space_group": "R-3m", "cell": {"a": 4.231, "c": 108.806}, "sites": [["Sb", "6c", 0, 0, 0.0502], ["Sb", "6c", 0, 0, 0.1006], ["Sb", "6c", 0, 0, 0.1595], ["Sb", "6c", 0, 0, 0.2103], ["Sb", "6c", 0, 0, 0.2689], ["Sb", "6c", 0, 0, 0.3182], ["Sb", "6c", 0, 0, 0.4196], ["Sb", "6c", 0, 0, 0.4706], ["S", "3a", 0, 0, 0], ["S", "6c", 0, 0, 0.3597]]}}, "notes_on_the_results": {"notes": ["Through its 3 S, Sb1 shares edges with 3 Sb, and corners with 9 Sb (Sb–S–Sb 79 to 165°). Through its 6 S, Sb6 shares edges with 12 Sb, and corners with 6 Sb (Sb–S–Sb 165 to 180°).", "The strongest bonds, judged by their lengths, form layers, and the shortest contact between those is Sb–S at 3.34 Å.", "No moments survive from a start with parallel spins.", "It has no gap, as the valence and conduction bands overlap, by at least 0.27 eV.", "With spin–orbit coupling it has no gap, as the valence and conduction bands overlap by at least 0.13 eV. Without it there is none, as they overlap by at least 0.27 eV. The two overlaps come from different k-points, so a change in them needn't all be the coupling's."]}, "run_times": {"relaxation_and_ground_state": ["The learned potential PET-MAD, first guess at the structure, which DFT may not use (19 atoms): 21 s on 4 vCPUs (Intel Xeon).", "r²SCAN+rVV10 single point, 3 runs (19 atoms): from 9 s (100 k-points, light settings) to 12 s (100 k-points, spin-polarised, light settings) on 16 vCPUs (AMD EPYC), summing to 33 s.", "r²SCAN+rVV10 relaxation, 3 runs (19 atoms): from 16 s (100 k-points, 2 steps) to 30 s (196 k-points, 5 steps) on 16 vCPUs (AMD EPYC), summing to 75 s.", "r²SCAN+rVV10 single point with band energies, 3 runs (19 atoms, 100 k-points): from 19 s (bands at 31 k-points) to 23 s (bands at 52 k-points) on 16 vCPUs (AMD EPYC), summing to 63 s.", "r²SCAN+rVV10 single point with density of states (19 atoms, 49 k-points, 392-point k-mesh for the density of states): 33 s on 16 vCPUs (AMD EPYC).", "r²SCAN+rVV10+SOC single point with density of states (19 atoms, 49 k-points, 392-point k-mesh for the density of states): 5.9 min on 16 vCPUs (AMD EPYC).", "r²SCAN+rVV10+SOC single point with band energies (19 atoms, 49 k-points, bands at 10 k-points): 22 s on 16 vCPUs (AMD EPYC).", "Together these used 2.6 vCPU-hours."]}}